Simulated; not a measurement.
{"formula": "PbErCuSe3", "space_group": "Pnma", "property": "refractive index and optical absorption", "method": {"name": "r²SCAN by independent particles, moved to HSE06's gap, without excitons, local fields, phonons or spin–orbit coupling", "program": "Our DFT code (and our DFT code for the ground state's spin–orbit coupling)", "known_error": "We have no test with 4f electrons held in the core, and in our tests on 54 other crystals with direct gaps over 1.2 eV, it missed the refractive index measured below the gap by 3% on average."}, "notes": ["If p, d or f levels of Pb form a band edge, spin–orbit coupling mixes them, which can brighten a weak or forbidden transition, though not one that parity forbids, and can shrink the spread between polarisations. The 4f electrons of Er are held in the core, so every transition from or to them is missing, and the real crystal can absorb light below these onsets.", "The onsets share the error of HSE06's gap. In our tests on 56 compounds of Tl, Pb or Bi, HSE06 without spin–orbit coupling missed the measured gap by 0.5 eV on average, and was usually too wide.", "The remaining notes are on the crystal's structure and ground state.", "Er is calculated as trivalent, with its 4f electrons held in the core, so their moment and levels are left out. Its PAW file is pslibrary's, regenerated with an added f projector that was set by agreement with VASP.", "r²SCAN puts Cu's and Ag's filled d levels too high, so such a compound's gap is typically 0.6 to 1.1 eV too narrow, and can close.", "With spin–orbit coupling a gap in r²SCAN is usually too narrow, so it needn't be nearer the real one than the gap without."], "structure": {"cell": {"a": 10.526, "b": 4.032, "c": 13.541}, "sites": [["Pb", "4c", 0.2242, 0.25, 0.0042], ["Er", "4c", 0.4803, 0.25, 0.2436], ["Cu", "4c", 0.2633, 0.25, 0.721], ["Se", "4c", 0.0854, 0.25, 0.6078], ["Se", "4c", 0.2338, 0.25, 0.3288], ["Se", "4c", 0.4537, 0.25, 0.6159]], "relaxed_in": "r²SCAN", "starting_structure": "a calculated one from the Materials Project"}, "values": {"refractive_index_at_long_wavelengths": 3.06, "electronic_permittivity": 9.37, "refractive_index_at_589_nm": 3.54, "refractive_index_at_589_nm_by_polarisation": {"along a": 3.48, "along b": 3.67, "along c": 3.47}, "birefringence_at_long_wavelengths": 0.1, "birefringence_at_589_nm": 0.206, "abbe_number": null, "onset_of_direct_absorption_at_1_per_μm_eV": 2.21, "onset_above_band_gap_eV": 0.21, "onset_of_direct_absorption_at_10_per_μm_eV": 2.69, "direct_absorption_at_589_nm_per_μm": 0, "efficiency_of_an_ideal_solar_cell_0.5_μm_thick_by_direct_absorption_percent": 16.1}, "ground_state": {"method": "r²SCAN", "program": "Our DFT code, and our DFT code for spin–orbit coupling", "energy_above_hull_meV_per_atom": 0, "magnetic_order_without_4f_moments": "none"}, "notes_on_the_results": {"notes": ["Every transition is moved up by 0.52 eV, which makes the least direct gap 2.15 eV, as in HSE06. The band gap in HSE06 is 2.00 eV, and without phonons nothing is absorbed between the two.", "The transition across r²SCAN's least direct gap, at Γ, is weak: its Kane energy 2|p|²/m is 0.95 eV, as a mean over polarisations (0.00 along a, 2.9 along b and 0.00 along c). The first transition at that point whose mean Kane energy is 1 eV or more lies 1.10 eV higher.", "Some polarisation reaches 1 per μm at 2.15 eV, and at 2.50 eV all of them do, a spread of 0.35 eV. By axis, it is first reached at 2.31 eV along a, 2.15 eV along b and 2.50 eV along c.", "Up to 9 eV, the mean ε₂, smoothed by 0.1 eV, has peaks of 18 at 3.7 eV and 4.7 at 8.7 eV.", "The mean index rises by 0.5381 from 656 to 486 nm, for an Abbe number of 4.7, which doesn't count, since the crystal absorbs at or near those wavelengths.", "The mean indices, the absorption, its onsets and the efficiency are from n and k averaged over the three principal polarisations, whose permittivities are the eigenvalues of the complex tensor. The electronic permittivity is the mean of those eigenvalues in the static limit, and so needn't be the mean index squared.", "Sunlight (AM1.5G) offers 14.6 mA/cm² above the band gap of 2.00 eV, of which a film 500 nm thick on a mirror, with no reflection at its front, absorbs 10.3 by direct transitions. With only the radiative loss of a perfect absorber with that gap, a film's efficiency would be 16.1%.", "Spin–orbit coupling, which is left out, narrows the least direct gap by an estimated 0.29 eV, and may move the onsets by as much. The absorption at 589 nm could then be much stronger. A solar cell's efficiency could be far from this one. That estimate is from r²SCAN's gaps with and without the coupling, in our DFT code.", "The remaining notes are on the crystal's structure and ground state.", "The earlier builds can't add it with PAW files that hold 4f electrons in the core. The two runs' gaps are 1.04 eV with the coupling and 1.43 eV without it, and the gap that is given adds that change to the ground state's own."]}, "run_times": {"this_property": ["Our DFT code, HSE06 single point with band energies (24 atoms, 32 k-points, bands at 1 k-point): 6.7 min on 32 vCPUs (AMD EPYC).", "Our DFT code, r²SCAN single point with independent-particle optics (24 atoms, 36 k-points, 18-point k-mesh for the optics, 310 bands, k·p interpolation between the k-points): 4.4 min on 4 vCPUs (AMD EPYC).", "Our DFT code, r²SCAN single point with independent-particle optics (24 atoms, 36 k-points, 1 k-point for the optics, 61 empty bands): 75 s on 4 vCPUs (AMD EPYC).", "Together these used 4.0 vCPU-hours."]}}